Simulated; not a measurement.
{"formula": "H9Si3N", "space_group": "P-1", "property": "lattice thermal conductivity", "of": {"temperature_K": 600}, "method": {"name": "the phonons' Boltzmann equation with three-phonon, four-phonon and isotope scattering, and wave-like tunnelling between branches, on forces from r²SCAN+rVV10", "program": "The DFT code, phono3py 4.13 and FourPhonon 1.3, with our own scripts for the force constants", "known_error": "In our tests near 300 K, some in PBEsol, crystals that were too anharmonic for this method or had imaginary modes came out at 0.3 to 4 times the measured value."}, "notes": ["An element's sites are numbered in the order in which the structure lists them.", "Wavevectors q are in the reciprocal axes of the conventional cell.", "The remaining notes are on the crystal's structure and ground state.", "In a crystal of molecules, the gap in r²SCAN+rVV10 was typically 35 to 45% narrower than by G₀W₀ in our tests."], "caution": "Some of these results are doubtful; see the notes after them.", "structure": {"cell": {"a": 6.681, "b": 6.782, "c": 7.748, "alpha": 93.28, "beta": 99.69, "gamma": 119.57}, "sites": [["N", "2i", -0.0008, 0.0148, 0.2515], ["H", "2i", 0.1306, 0.6804, 0.7465], ["H", "2i", 0.2241, 0.4211, 0.148], ["H", "2i", 0.1916, 0.7932, 0.4151], ["H", "2i", 0.1823, 0.7955, 0.1047], ["H", "2i", 0.2367, 0.4231, 0.46], ["H", "2i", 0.3102, 0.4221, 0.8103], ["H", "2i", 0.4153, 0.1765, 0.6573], ["H", "2i", 0.4257, 0.1822, 0.9689], ["H", "2i", 0.4464, 0.148, 0.3151], ["Si", "2i", 0.086, 0.3037, 0.28], ["Si", "2i", 0.2107, 0.9346, 0.2719], ["Si", "2i", 0.2976, 0.1969, 0.7985]], "relaxed_in": "r²SCAN+rVV10", "starting_structure": "a measured one from the Crystallography Open Database"}, "values": {"conductivity_W_per_m_K": null}, "ground_state": {"method": "r²SCAN+rVV10", "program": "dft", "energy_above_hull_meV_per_atom": 28, "magnetic_order": "none"}, "notes_on_the_results": {"notes": ["The conductivity isn't settled, since the calculation gives its phonons a mean width of 54.3% of their frequencies, counting none as over 100%, which is too wide for the method, whose limit is 8%. That width may be the method's error, since the crystal has stiff bonds, with phonons up to 2238 cm⁻¹, and where such bonds swing, as in a molecular ion, this method can overstate four-phonon scattering. Without four-phonon scattering, whose calculated rates are unsure once they are so high, the mean width would be 6.5%. The fitted force constants give no imaginary phonon.", "Much of the heat would pass by tunnelling between modes, which this method overestimates in a crystal of weakly bound layers, chains or molecules. The solution itself came to 3.89 W/(m K), as a mean over directions. That and the figures below may be far off, and count as no values. In our tests, crystals that were too anharmonic mostly came out at 0.4 to 0.9 times their measured conductivities, but CuI at 4 times. The force constants were fitted to the forces in 142 randomly displaced supercells, with Born charges found by perturbation theory with r²SCAN.", "By direction, the solution came to 3.40 W/(m K) along a, 3.32 along b and 5.05 along c, and its principal values are 3.16, 3.42 and 5.08. The lowest lies 21° from the normal to a and c. The lowest isn't settled, since much of it is tunnelling between modes, which this method overestimates across weakly bound layers or chains. The middle principal value, 3.42, may be too high, since 96% of it is tunnelling between modes, which this method overestimates across weakly bound chains or molecules.", "The heat capacity is 2.42 MJ/(m³ K). In displacements as large as classical thermal motion's, the cubic forces are 24% of the harmonic ones. The strongest bonds set that figure, which says little of a loosely held atom. Over all the modes, most of which carry little heat, the phonons' widths are on average 54.3% of their frequencies, and would be 6.5% without four-phonon scattering. Four-phonon collisions make 54% of the scattering of those that carry the heat.", "Half of the heat is carried by phonons below 36 cm⁻¹, and nine tenths below 79, in a spectrum that reaches 2238 and whose widest gap runs from 1031 to 2184. Half is carried by free paths of over 1.6 nm, in modes that hold 0.69% of the heat capacity. Half is carried by phonons that are faster than 2.3 km/s, and half by those that live longer than 0.62 ps. These medians follow whichever modes still carry the heat, so more scattering can raise them.", "By frequency, in steps of 20 cm⁻¹ from zero, the shares of the heat are 10, 48, 20, 12, 2, 1, 1, 0, 0 and 0%, with 5% above 200. By branch, counted from the lowest at each wavevector, the first 6 carry 24, 24, 30, 7, 5 and 1%, and the other 72 together 9%.", "These are the 8 modes with the largest shares of the heat on this mesh of 245 wavevectors, each with its number of equivalent wavevectors, its frequency, speed and lifetime, and their joint share: branch 3 at q = (1/7, −1/7, 0), ×2, 34 cm⁻¹, 3.9 km/s, 1.7 ps, 3.9%; branch 3 at q = (0, 0, 1/5), ×2, 31 cm⁻¹, 3.3 km/s, 1.9 ps, 3.8%; branch 3 at q = (0, 1/7, 0), ×2, 33 cm⁻¹, 3.9 km/s, 1.3 ps, 3.0%; branch 2 at q = (0, 0, 1/5), ×2, 16 cm⁻¹, 2.3 km/s, 2.7 ps, 2.5%; branch 3 at q = (1/7, −1/7, 1/5), ×2, 36 cm⁻¹, 3.7 km/s, 1.3 ps, 2.4%; branch 3 at q = (−1/7, 1/7, 1/5), ×2, 35 cm⁻¹, 3.8 km/s, 1.1 ps, 2.3%; branch 2 at q = (−1/7, 1/7, 1/5), ×2, 30 cm⁻¹, 3.2 km/s, 1.4 ps, 2.0%; branch 3 at q = (0, 1/7, −1/5), ×2, 34 cm⁻¹, 3.3 km/s, 1.0 ps, 1.7%. The modes nearest Γ also stand for the longer waves that the mesh misses, so their shares, and those of the lowest frequencies, depend on the mesh. The four-phonon rates are sampled at random, so the lifetime and share of a mode that is scattered mostly that way can be far off.", "It would be 8% higher without four-phonon scattering, the same with one isotope of each element, and the same by relaxation times, which treat every collision as resisting the flow. Tunnelling between modes gives 97% of it, or 3.8 W/(m K), which is left out of the shares of the heat above. In grains of 100 nm, whose walls scatter every phonon, it is 3.89 W/(m K), or 100% as much. That includes 3.8 W/(m K) of tunnelling, which was calculated again with the walls' scattering added to the modes' widths. Of the heat in those grains, tunnelling aside, half is carried below 36 cm⁻¹ and nine tenths below 80, and the lowest three branches carry 77%. Tunnelling isn't calculated again for the mean values without four-phonon scattering and with one isotope of each element, but is held at 3.8 W/(m K).", "By the fitted force constants, the lowest optical mode at Γ is 45 cm⁻¹, moving the atoms mostly along a, with 78% of its kinetic energy on Si (29% on Si2 and 25% on Si3) and 14% on N; and the lowest mode of the waves that double the cell, at q = (0, 0, 1/2), is 22 cm⁻¹, moving the atoms mostly along a, with 78% of its kinetic energy on Si (27% on Si2 and 26% on Si1) and 13% on N. Under 40 cm⁻¹ the fit can be off by tens of cm⁻¹, and can hide a weak instability. A mode can be low because its atoms are heavy, so these shares needn't show which atom is held most loosely.", "At 600 K its phonons are strongly damped. Heat then also shifts their frequencies, which is left out, and can change the value by a third or more. The widths and the four-phonon share may be too high, and the conductivity too low, since the crystal has stiff bonds, with phonons up to 2238 cm⁻¹, and where such bonds swing, as in a molecular ion, this method can overstate four-phonon scattering. Hydrogen's zero-point motion is large, and its effect on the force constants is left out. In our test, r²SCAN gave LiH 1.5 times its measured conductivity, and NaH 3 times a pressed pellet's.", "In its harmonic spectrum, by frozen waves, a mode at Γ or on the zone's boundary is too soft, beside the calculation's noise, to be sure of its frequency or that it's real.", "The remaining notes are on the crystal's structure and ground state.", "Its volume ends 9% smaller than in the measured structure from which it began. The calculation leaves out thermal and zero-point expansion."]}, "run_times": {"this_property": ["Drawing of randomly displaced supercells: 4 s on 4 vCPUs (AMD EPYC).", "r²SCAN+rVV10 single point, 146 runs: from 5 s (130 atoms, 2 k-points) to 20 s (78 atoms, 2×2×2 k-mesh) on 16 vCPUs (Intel Xeon), summing to 23 min.", "r²SCAN DFPT permittivity and Born charges with their ground state (26 atoms, 48 k-points, further k-points of its own for the field's response): 13 s on 16 vCPUs (Intel Xeon).", "phono3py and FourPhonon, phonon Boltzmann transport with three-phonon scattering and randomly sampled four-phonon processes, after a fit of force constants to given forces (26 atoms, 245 three-phonon q-points): 26 min on 16 vCPUs (AMD EPYC).", "Together these used 13 vCPU-hours."]}}